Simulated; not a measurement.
{"formula": "CsUZrTe5", "space_group": "Pmma", "property": "plasma frequency and Fermi velocity", "method": {"name": "r²SCAN+rVV10", "program": "The DFT code and BoltzTraP2 26.3.1", "known_error": "In our tests on 28 metals, its plasma frequencies missed the measured ones by 13% in the median and were mostly too high, most of all in the magnets Fe and FeSn, at 1.7 and 2.6 times the measured."}, "notes": ["BoltzTraP2 interpolated the bands from 3287 irreducible k-points. The sums over the Fermi surface are at 300 K, without spin–orbit coupling. The plasma frequency is Drude's, unscreened. All electrons are taken to have one mean free path λ, which isn't calculated. Correlations that make electrons heavier are left out.", "In reality an actinide's 5f bands are much changed by spin–orbit coupling and by correlation, which are left out, so these figures are only a rough guide wherever those bands reach the Fermi level.", "These are the figures of the magnetic order that is given, and can change much with that order.", "The remaining notes are on the crystal's structure and ground state.", "A partly filled 5f shell has several states in r²SCAN, and a calculation can end in one that is up to 0.1 eV per atom above the lowest, with another gap and another ranking of the magnetic orders. In our tests, r²SCAN's volumes for metals with moments on uranium ran from 4% too small to 7% too large.", "DFT can miss strong correlation in the 5f bands of uranium, so the real states at the Fermi level may be quite different.", "r²SCAN+rVV10 can give a metal moments that are too large, or that the real one lacks, and can choose the wrong order."], "caution": "Some of these results are doubtful; see the notes after them.", "values": {"plasma_frequency_eV": 2.27, "rms_fermi_velocity_1e5_m_per_s": 4.89, "resistivity_times_mean_free_path_1e-16_ohm_m2": 64.0, "lowest_plasma_frequency_eV": 0.13, "highest_plasma_frequency_eV": 3.83, "resistivity_times_mean_free_path_along_best_axis_1e-16_ohm_m2": 25.6, "resistivity_times_mean_free_path_along_worst_axis_1e-16_ohm_m2": null}, "structure": {"cell": {"a": 6.299, "b": 8.374, "c": 10.61}, "sites": [["Cs", "2e", 0.25, 0, 0.2127], ["U", "2f", 0.25, 0.5, 0.6621], ["Zr", "2b", 0, 0.5, 0], ["Te", "2f", 0.25, 0.5, 0.2284], ["Te", "4h", 0, 0.2468, 0.5], ["Te", "4k", 0.25, 0.2492, 0.8804]], "relaxed_in": "r²SCAN+rVV10", "starting_structure": "a measured one from the Crystallography Open Database"}, "ground_state": {"method": "r²SCAN+rVV10", "program": "dft", "energy_above_hull_meV_per_atom": 0, "magnetic_order": "antiferromagnetic", "kind_of_order_is_decided_in_this_method": false}, "notes_on_the_results": {"notes": ["Those differ slightly, which adds to the error of any difference between the runs, and can by itself fail a check.", "The plasma frequency is 3.83 eV along a, 0.88 along c and 0.13 along b, with a root mean square of 2.27. On their own k-mesh, these sums have 0.29 states per eV and atom at the Fermi level.", "The resistivity times λ is 25.6 × 10⁻¹⁶ Ω m² along a, 131 along c and 6900 along b, with a harmonic mean of 64.0. A product of over 999 isn't given as a value, since it is only rough, and the k-mesh's noise can make it far too low.", "A plasma frequency under 0.2 eV may be mostly the k-mesh's noise.", "Its free electrons move almost only along one direction. Such a metal often opens a gap by a Peierls distortion, which needs a larger cell or less symmetry than the relaxation allows.", "The remaining notes are on the crystal's structure and ground state.", "The ground state's moments on uranium are the spins alone, without the orbital moments that spin–orbit coupling brings. The real moments on uranium, and their order, may be quite different, and in many such metals they vanish.", "The magnetic order is undecided, since the lowest states are too close to rank with confidence."]}, "run_times": {"this_property": ["r²SCAN+rVV10 single point with band energies, 11 runs (32 atoms, 96 k-points, spin-polarised): from 4.3 min (bands at 22 k-points) to 18 min (bands at 320 k-points) on 16 vCPUs (AMD EPYC), summing to 2.4 h.", "BoltzTraP2, band interpolation and Boltzmann transport, 6 runs (32 atoms): from 3 s (22 bands, 22 irreducible k-points) to 32 s (24 bands, 1,620 irreducible k-points) on 4 vCPUs (AMD EPYC), summing to 56 s.", "BoltzTraP2, band interpolation and Boltzmann transport (32 atoms, 24 bands, 3,287 irreducible k-points): 52 s on 32 vCPUs (AMD EPYC).", "r²SCAN+rVV10 single point with band energies, 19 runs (32 atoms, 96 k-points, spin-polarised): from 6.9 min (bands at 270 k-points) to 11 min (bands at 299 k-points) on 16 vCPUs (AMD EPYC), summing to 2.6 h.", "Together these used 81 vCPU-hours."]}}